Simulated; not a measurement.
{"formula": "Rb2CuCl2F4", "space_group": "I4/mmm", "property": "Bader charges", "method": {"name": "r²SCAN, with Bader's analysis of the density", "program": "our DFT code", "known_error": "In our tests on over 100 crystals, our DFT code's and VASP's mean charges of an element differed by 0.01 e in the median, and by about 0.3 e at most, in perchlorates, where our DFT code's match a calculation with all the electrons."}, "notes": ["A Bader charge is not an oxidation state: in a salt it's usually smaller, and in an alloy it also counts how the atoms share the space.", "Our own script averages the atoms' charges, and gives any maximum of the density on a bond between two like atoms of a non-metal or metalloid to those atoms.", "The remaining notes are on the crystal's structure and ground state.", "r²SCAN can choose the wrong magnetic order, or give one to a crystal that really has none."], "caution": "The crystal's structure or ground state is in some doubt; see the notes after the results.", "structure": {"cell": {"a": 6.751, "c": 7.328}, "sites": [["Rb", "4d", 0, 0.5, 0.25], ["Cu", "2a", 0, 0, 0], ["Cl", "4e", 0, 0, 0.3578], ["F", "8h", 0.1947, 0.1947, 0]], "relaxed_in": "r²SCAN", "starting_structure": "a calculated one from the Alexandria database"}, "values": {"mean_charges_e": {"Rb": 0.91, "Cu": 1.37, "Cl": -0.1, "F": -0.75}, "mean_basin_volumes_Å3": {"Rb": 25.1, "Cu": 8.9, "Cl": 23.7, "F": 15.1}}, "ground_state": {"method": "r²SCAN", "program": "our DFT code", "energy_above_hull_meV_per_atom": 71, "magnetic_order": "antiferromagnetic"}, "notes_on_the_results": {"notes": ["The remaining notes are on the crystal's structure and ground state.", "Without a U, the gap in r²SCAN of a compound with moments on an open d shell can be several times too narrow."]}, "run_times": {"this_property": ["Our DFT code, r²SCAN single point with Bader charges (18 atoms, 108 k-points, spin-polarised): 41 s on 16 vCPUs (Intel Xeon)."]}}